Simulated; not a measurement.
{"formula": "Pb3Yb4O12", "space_group": "P-1", "property": "orbital make-up of the electronic states", "method": {"name": "r²SCAN, with Löwdin's projections of the states", "program": "our DFT code", "known_error": "In our tests on 61 crystals, our DFT code and VASP agreed within 0.05 eV on a centre and 1 point on a share nine times in ten, but another choice of orbitals often changes a share by 10 to 60% of itself, and typically moves a centre by 0.1 eV, or by 0.3 for an early metal's d and 0.7 for a metal's p."}, "notes": ["Our DFT code projects the states on free atoms' orbitals, made orthogonal by Löwdin's method, and our own script averages over energy, so counts and shares are approximate.", "A shell's centre is the mean energy of the middle 80% of its filled states, over all its element's atoms, and its marks are the means around their 10% and 90% points. Its count includes its share of the bonds, so a formally empty shell has one too.", "What a shell has below the lowest energy that is counted, as in the 2s bands of N, O and F, is left out, so its count can be short.", "Energies are from the valence-band top, and states are counted down to −12 eV, or −17 for Pb 6s. A shell may have gaps between its marks, so its centre is a mean and needn't be a level. Weight in a distant band can pull a mark far out, and the centre too.", "The shares of the highest filled and the lowest empty state are means over any states that are degenerate with them. Those within 0.3 eV can differ, since a flatter band nearby can outweigh that state.", "The rest of the states lies in shells that aren't named, such as most elements' outer s, or in no orbital, as between the atoms. Most metals' empty p shells aren't projected on, so their neighbours' counts and shares take in part of that weight.", "The d shell of Yb is wide enough to take in part of the neighbours' states, so its weight in the filled states can be too high.", "These states are calculated without spin–orbit coupling, which would split Pb 6p and Yb 4f.", "The remaining notes are on the crystal's structure and ground state.", "r²SCAN binds trivalent Yb too weakly, by about 0.6 eV for each Yb atom beyond its usual error, and divalent YbCl₂ by 0.4, in our tests against measurement. It also puts Yb's filled 4f levels too high, which narrows the gap of a compound of divalent Yb or closes it.", "Beside the open 4f shell of trivalent Ce, Eu or Yb, the gap in r²SCAN usually opens at the 4f levels, and was 4 to 8 times too narrow in our tests on five oxides.", "With spin–orbit coupling a gap in r²SCAN is usually too narrow, so it needn't be nearer the real one than the gap without.", "r²SCAN can choose the wrong magnetic order, or give one to a crystal that really has none."], "caution": "The crystal's structure or ground state is in some doubt; see the notes after the results.", "values": {"filled_shells": {"Pb 6s": {"electrons_per_atom": 0.9, "centre_eV": -7.26, "lower_mark_eV": -8.0, "upper_mark_eV": -5.0}, "Pb 6p": {"electrons_per_atom": 0.9, "centre_eV": -3.76, "lower_mark_eV": -4.6, "upper_mark_eV": -2.1}, "Yb 5d": {"electrons_per_atom": 1.1, "centre_eV": -3.05, "lower_mark_eV": -5.3, "upper_mark_eV": -1.4}, "Yb 4f": {"electrons_per_atom": 13.1, "centre_eV": -1.33, "lower_mark_eV": -2.4, "upper_mark_eV": -0.3}, "O 2p": {"electrons_per_atom": 4.9, "centre_eV": -2.37, "lower_mark_eV": -4.6, "upper_mark_eV": -0.9}}, "shares_within_0.3_eV_of_the_valence_band_top_percent": {"Yb 4f": 77, "O 2p": 21, "Yb 5d": 1, "the rest": 1}, "shares_within_0.3_eV_of_the_conduction_band_bottom_percent": {"Yb 4f": 89, "O 2p": 9, "Yb 5d": 1, "Pb 6s": 1, "the rest": 1}, "shares_of_the_highest_filled_state_percent": {"Yb 4f": 67, "O 2p": 31, "the rest": 1}, "shares_of_the_lowest_empty_state_percent": {"Yb 4f": 90, "O 2p": 6, "Pb 6s": 2, "Yb 5d": 1, "the rest": 2}}, "structure": {"cell": {"a": 6.36, "b": 6.418, "c": 6.599, "alpha": 100.44, "beta": 98.74, "gamma": 99.42}, "sites": [["Pb", "1a", 0, 0, 0], ["Pb", "2i", 0.1492, 0.6017, 0.3232], ["Yb", "2i", 0.3045, 0.1313, 0.6101], ["Yb", "2i", 0.3967, 0.6997, 0.8628], ["O", "2i", 0.0461, 0.675, 0.8953], ["O", "2i", 0.0761, 0.9239, 0.3163], ["O", "2i", 0.1785, 0.4242, 0.5805], ["O", "2i", 0.3193, 0.0645, 0.9369], ["O", "2i", 0.4238, 0.8169, 0.5731], ["O", "2i", 0.4238, 0.5871, 0.1736]], "relaxed_in": "r²SCAN", "starting_structure": "a guess, made by putting other elements into another crystal's structure, and relaxing or resizing it with learned potentials"}, "ground_state": {"method": "r²SCAN", "program": "our DFT code", "energy_above_hull_meV_per_atom": 0, "magnetic_order": "antiferromagnetic", "kind_of_order_is_decided_in_this_method": false}, "notes_on_the_results": {"notes": ["The remaining notes are on the crystal's structure and ground state.", "The magnetic order is undecided, since the lowest states are too close to rank with confidence.", "The ground state's band edges weren't searched for again with spin–orbit coupling, so its gap with that may be too wide."]}, "run_times": {"this_property": ["Our DFT code, r²SCAN single point with density of states, with its SCF unconverged (38 atoms, 60 k-points, 378-point k-mesh for the density of states, spin-polarised): 12 min on 16 vCPUs (Intel Xeon).", "Our DFT code, r²SCAN single point with density of states (38 atoms, 60 k-points, 378-point k-mesh for the density of states, spin-polarised): 12 min on 32 vCPUs (AMD EPYC).", "Our DFT code, r²SCAN single point with density of states (38 atoms, 175 k-points, 378-point k-mesh for the density of states, spin-polarised): 55 min on 16 vCPUs (Intel Xeon).", "Together these used 24 vCPU-hours."]}}